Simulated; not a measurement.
{"formula": "Hg2TeSe", "space_group": "R3m", "property": "optical response and colour of a metal", "method": {"name": "r²SCAN+rVV10", "program": "dft", "known_error": "In our tests on 21 metals, its reflectance near 633 nm missed the measured one by 4 percentage points in the median, but by 19 to 28 in copper, TiN and AuAl₂, and in an earlier test by 38 in VN."}, "notes": ["The spectrum is that of independent particles, without local fields or spin–orbit coupling. The free electrons' damping isn't calculated, but taken as 0.1 eV. The transitions between bands are smeared by 0.1 eV, and their lifetimes, which would smooth peaks and dips, are left out.", "A reflectance is a flat surface's at normal incidence, and the colour is that of its mirror reflection in daylight. They and ε are means over polarisations. The film is free-standing and has that mean ε, and the sunlight is AM1.5G. The sphere is far smaller than the wavelength, and a value for a range is a mean over photon energy."], "caution": "Some of these results are doubtful; see the notes after them.", "structure": {"cell": {"a": 4.484, "c": 21.947}, "sites": [["Hg", "3a", 0, 0, 0], ["Hg", "3a", 0, 0, 0.4906], ["Te", "3a", 0, 0, 0.6192], ["Se", "3a", 0, 0, 0.1208]], "relaxed_in": "r²SCAN+rVV10", "starting_structure": "a calculated one from the Materials Project"}, "values": {"unscreened_plasma_energy_of_free_electrons_eV": null, "polarisation_of_plasmon_and_onset": "none, as they are those of the mean ε", "lowest_plasmon_eV": null, "interband_onset_eV": null, "reflectance_percent": {"450 nm": 31, "550 nm": 36, "633 nm": 38, "650 nm": 38}, "permittivity_at_633_nm": {"ε1": 11, "ε2": 10}, "interband_ε2": {"0.5 eV": 4.6, "0.75 eV": 3.9, "1 eV": 4.0, "1.25 eV": 4.1, "1.5 eV": 5.5, "2 eV": 11, "3 eV": 7.1, "5 eV": 8.0}, "colour_CIELAB": {"L*": 67, "a*": 1, "b*": 6, "C*": 6}, "sunlight_absorbed_by_an_opaque_piece_percent": 66, "daylight_through_a_10_nm_film_percent": 40, "width_of_hyperbolic_range_eV": 0.0, "absorption_of_a_small_sphere_in_water_um2_per_um3": {"400 to 700 nm": 13, "700 to 1350 nm": 2.7}, "mean_interband_ε2_from_800_to_2500_nm": 4.3}, "ground_state": {"method": "r²SCAN+rVV10", "program": "dft", "energy_above_hull_meV_per_atom": 28, "magnetic_order": "none"}, "notes_on_the_results": {"notes": ["In this method it is a semimetal, whose few free carriers depend on how the Fermi level is smeared. Their plasma energy comes out about 0.2 eV (0.3 across c and 0.2 along c), which is too rough to count as a value, and the plasmon gets none either.", "Up to 8 eV, the mean ε₂ of the transitions between bands has local peaks of 11 at 2.1 eV, 11 at 4.8 eV and 7.9 at 6.5 eV. It is already over 1 at 0.3 eV, the lowest energy that is looked at, so no onset is given.", "The absorption of a small sphere of it in water has no strong, clear peak between 0.5 and 5 eV, but rises to 55 μm² per μm³ by 5 eV. The sphere's plasmon needs ε₁ near −3.5 and a small ε₂.", "From 6.48 eV to 6.53 eV, ε₁ is negative for one polarisation and positive for another. But to count as hyperbolic it has to be larger in size than ε₂ in both, and no such range is 0.05 eV wide. Within that stretch it comes nearest at 6.49 eV, where ε is 0.17 + 7.1i across c and −0.30 + 9.3i along c.", "The remaining notes are on the crystal's structure and ground state.", "Another structure of this formula, one from Alexandria in space group I-42d, lies 11 meV per atom below the crystal.", "The ground state's bands, in r²SCAN+rVV10, touch or overlap only slightly, and that functional can close a real gap."]}, "run_times": {"this_property": ["r²SCAN+rVV10 single point with independent-particle optics (4 atoms, 500 k-points, 35 empty bands): 26 min on 4 vCPUs (AMD EPYC)."]}}